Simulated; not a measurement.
{"material": "amorphous SiO₂/largely crystalline HfO₂ with an oxide layer of Sm, at 3.6×10¹⁴ cations/cm²", "family": "thinner and thicker dipole layers between amorphous silica and largely crystalline hafnia", "design": {"dopant": "Sm", "codopant": null, "share": 50, "cations": 4}, "added_cations_1e14_per_cm2": {"Sm": 3.63}, "method": "Learned potentials made this structure. NEP89 quenched the two films, and PET-MAD relaxed them, and then, with every mass set to 25 u, melted the middle of the stack at 5000 K, held it at 3200 K for 4.5 ps, cooled it to 1400 K in 9 ps and then to 100 K, and relaxed it. r²SCAN in our DFT code at 500 eV (PAW, Γ point, dipole correction) then relaxed it for up to 12 steps, towards 0.12 eV/Å. Atoms tagged 0 stayed where the potentials put them, and those tagged 2 moved as one body. The undoped stacks' and crystalline oxides' values were calculated beforehand in our DFT code, with the same PAW files. A threshold shift is the vacuum step of a blank, which is the same stack with a layer of HfO₂, less this stack's. The learned potential is poor for open 4f shells, so it melted Y in place of Sm, and only the DFT relaxation tells the two apart. There Sm is trivalent, with its 4f electrons held in the core, so their levels are left out of the gap. The blank's layer has as many cations as this one. What HSE06 adds to the blank is taken from a blank with eight. No cell was tested for whether bonds still join the silica to the hafnia.", "check_against_measurements": "At this dose the method failed its check. With La, Al and Y, mean shifts from the blank were 0.165 V off, where predicting no shift gives 0.166, though the three came out in the measured order. From the stack with no layer, which wasn't the check's zero, they were 0.05 V off. The measured values were interpolated or scaled from other doses, and the other elements and quantities are unchecked at this one. No measured shift was compared for Sm.", "limits": "There is no silicon channel, gate metal or fixed charge, and the layer was put at the interface by hand. The potentials have no explicit long-range electrostatics. PET-MAD's energies favour large dipoles more than r²SCAN's do, so it probably exaggerates differences between layers. The slab's free faces can set its gap. The melt's height is fixed by an assumed volume for each oxide, which the added thickness mostly repeats.", "note": "This is one small glass. Its step scatters from glass to glass by 0.6 to 1.2 V, depending on the layer, so only the mean of many is a prediction. A state's shares are as our DFT code divides it among the atoms, and another division would give other shares.", "caution": "Some of these results are doubtful; see the notes after them.", "zero_of_the_shifts": "The blank only adds HfO₂ to HfO₂, which should shift nothing, yet its vacuum step lies 0.21 ± 0.05 V from that of the stack with no layer, for an unknown cause. So the zero of these shifts is unsure by about that much, and those from the blank were mostly more negative than the measured ones.", "threshold_shift_of_all_cells_V": {"mean": -0.344, "standard_error": 0.074, "cells": 128, "mean_from_the_stack_with_no_layer": -0.13}, "r2SCAN": {"vacuum_step_hafnia_less_silica_eV": -2.731, "slab_gap_eV": 3.108, "highest_filled_state_shares": {"O": 0.96, "Si": 0.03, "Hf": 0.0, "Sm": 0.01}, "lowest_empty_state_shares": {"O": 0.43, "Si": 0.0, "Hf": 0.57, "Sm": 0.0}, "threshold_shift_V": 0.893, "largest_force_left_eV_per_angstrom": 0.08, "dopants": {"Sm": {"effective_coordination_number": 5.01, "oxygen_bond_angstrom": 2.307, "share_of_its_oxygens_on_Si": 0.74, "share_of_its_oxygens_on_Hf": 0.47}}, "Si_O_Si_bridges": 38, "oxygens_on_one_Si": 20, "O_O_bonds": 0}, "structure_from_the_learned_potentials": {"cell_angstrom": [10.5, 10.5, 28.0], "elements": "O Si Si O O Si Si O O Si O O O O O O Si Si O O O O O Si O O O O O Si O O Si Si Si O O O O O Si O Si O O Si O Si O O O O O O Si Si Si O Si O Si O O O O O Si Si Si O O O O O O O Hf O O Hf Hf O Hf O Hf O O Hf O O O Hf O O Hf O Hf O O Hf O O O O Hf O O O Hf Hf O O O Hf O Hf O Hf O O O Hf O Hf O Hf O O O Hf O O Hf O O Hf O Hf O O O Hf O O Sm Sm O O Sm O Sm O O O", "tags": "0111011010010010000011001111000001011000110100110100011000110100110110001221211212112121121222211112112222122112222121112112211212111221221121221111111111", "positions_angstrom": [[3.617, 1.126, 7.542], [8.986, 1.663, 13.683], [4.292, 0.708, 13.739], [7.855, 0.646, 10.34], [2.63, 7.328, 5.716], [6.599, 4.889, 11.126], [0.058, 2.843, 11.255], [6.095, 4.151, 5.953], [7.973, 0.641, 16.417], [1.507, 3.139, 6.338], [9.418, 0.23, 6.169], [1.884, 8.26, 10.126], [2.141, 4.634, 6.099], [0.182, 6.115, 6.161], [6.126, 3.462, 10.432], [10.441, 2.784, 6.006], [6.279, 2.517, 6.143], [1.749, 6.162, 6.492], [7.219, 9.412, 7.021], [8.988, 1.961, 8.092], [2.837, 10.44, 13.581], [9.445, 2.604, 12.434], [2.459, 2.173, 5.442], [8.832, 9.543, 7.122], [4.34, 4.853, 14.449], [4.604, 8.693, 11.091], [10.322, 6.776, 11.096], [2.241, 6.295, 11.992], [9.32, 8.074, 6.726], [2.61, 7.685, 8.811], [4.846, 8.746, 6.482], [6.202, 2.205, 7.742], [6.778, 5.261, 6.943], [7.548, 7.494, 14.306], [9.443, 6.507, 7.097], [10.38, 1.521, 10.265], [4.113, 2.255, 14.17], [1.699, 2.822, 7.933], [9.465, 6.393, 8.729], [7.808, 2.2, 5.691], [1.257, 7.42, 11.435], [5.674, 6.198, 10.863], [3.26, 8.761, 6.259], [10.275, 4.197, 10.332], [5.09, 1.649, 5.426], [9.194, 1.832, 6.468], [2.923, 1.428, 9.935], [10.194, 6.37, 15.223], [9.324, 9.931, 8.621], [8.084, 5.386, 10.792], [3.969, 6.852, 9.125], [2.619, 8.9, 7.737], [6.53, 4.688, 8.443], [9.004, 2.664, 15.025], [5.981, 4.854, 14.218], [3.077, 2.262, 8.569], [6.088, 8.315, 7.388], [6.265, 6.781, 6.898], [9.554, 5.647, 10.194], [1.446, 3.107, 12.048], [3.602, 1.123, 5.911], [3.034, 7.344, 14.93], [8.343, 5.433, 6.598], [1.749, 6.509, 8.099], [1.279, 8.721, 12.404], [4.847, 0.609, 12.224], [5.746, 3.326, 8.82], [9.108, 0.906, 9.379], [5.09, 7.507, 10.121], [5.972, 8.356, 9.021], [3.092, 10.142, 5.409], [4.138, 3.494, 8.669], [3.804, 2.873, 18.437], [0.148, 8.083, 20.568], [0.196, 9.834, 22.523], [3.646, 6.865, 18.026], [1.562, 9.833, 21.048], [1.316, 9.528, 18.942], [5.391, 8.192, 16.81], [6.811, 2.826, 21.066], [4.557, 8.588, 18.614], [5.4, 1.081, 20.578], [7.609, 2.633, 16.589], [10.492, 1.099, 16.991], [9.403, 4.577, 22.158], [0.077, 7.927, 14.843], [8.255, 9.83, 22.588], [9.66, 10.011, 15.896], [7.574, 0.958, 13.423], [7.922, 4.576, 20.78], [2.508, 1.874, 16.288], [6.811, 6.327, 21.066], [2.998, 9.831, 22.582], [8.257, 6.33, 22.588], [1.562, 2.832, 21.045], [6.198, 9.917, 18.598], [0.008, 7.857, 18.49], [1.366, 9.616, 16.109], [9.084, 3.711, 17.397], [6.814, 9.828, 21.062], [9.109, 6.526, 19.139], [10.402, 6.23, 16.866], [5.441, 2.826, 22.538], [5.396, 4.576, 20.58], [1.561, 6.333, 21.048], [2.677, 8.083, 20.764], [10.042, 0.473, 14.14], [7.926, 8.078, 20.774], [9.401, 8.079, 22.158], [2.938, 4.751, 18.264], [9.318, 8.981, 17.552], [5.397, 8.072, 20.579], [8.256, 2.826, 22.591], [9.403, 1.079, 22.157], [5.442, 6.324, 22.539], [1.88, 8.784, 14.33], [0.146, 4.581, 20.566], [5.172, 1.469, 18.586], [5.157, 10.246, 14.74], [8.648, 6.337, 14.683], [0.198, 2.832, 22.524], [4.142, 3.119, 15.98], [5.588, 1.594, 16.606], [4.144, 4.58, 22.16], [5.44, 9.828, 22.529], [1.794, 0.407, 17.49], [6.811, 2.584, 18.748], [2.68, 1.08, 20.762], [3.733, 10.324, 18.151], [4.144, 8.079, 22.16], [2.488, 4.464, 16.321], [1.372, 6.17, 18.971], [6.341, 9.971, 16.27], [2.675, 4.585, 20.764], [0.197, 6.33, 22.524], [4.413, 6.516, 16.081], [0.15, 1.086, 20.566], [4.146, 1.079, 22.158], [7.724, 8.764, 15.366], [1.2, 3.567, 18.44], [7.928, 1.078, 20.771], [10.068, 4.922, 18.596], [2.999, 2.831, 22.575], [2.999, 6.333, 22.579], [0.535, 3.112, 16.16], [3.0, 10.262, 11.227], [6.495, 4.608, 12.74], [6.194, 6.466, 14.74], [2.261, 4.66, 13.26], [4.788, 4.817, 17.112], [6.814, 10.136, 11.92], [7.35, 8.133, 12.879], [6.454, 3.765, 15.325], [0.52, 5.128, 14.56]]}, "structure_after_r2SCAN": {"cell_angstrom": [10.5, 10.5, 28.0], "elements": "O Si Si O O Si Si O O Si O O O O O O Si Si O O O O O Si O O O O O Si O O Si Si Si O O O O O Si O Si O O Si O Si O O O O O O Si Si Si O Si O Si O O O O O Si Si Si O O O O O O O Hf O O Hf Hf O Hf O Hf O O Hf O O O Hf O O Hf O Hf O O Hf O O O O Hf O O O Hf Hf O O O Hf O Hf O Hf O O O Hf O Hf O Hf O O O Hf O O Hf O O Hf O Hf O O O Hf O O Sm Sm O O Sm O Sm O O O", "tags": "0111011010010010000011001111000001011000110100110100011000110100110110001221211212112121121222211112112222122112222121112112211212111221221121221111111111", "positions_angstrom": [[3.617, 1.126, 7.542], [8.72, 1.815, 13.584], [4.03, 0.916, 13.68], [7.746, 0.731, 10.23], [2.63, 7.328, 5.716], [6.564, 4.915, 11.119], [-0.097, 2.826, 11.22], [6.095, 4.151, 5.953], [7.751, 0.823, 16.351], [1.507, 3.139, 6.338], [9.418, 0.23, 6.169], [1.805, 8.252, 10.086], [2.141, 4.634, 6.099], [0.182, 6.115, 6.161], [6.091, 3.484, 10.444], [10.441, 2.784, 6.006], [6.279, 2.517, 6.143], [1.749, 6.162, 6.492], [7.219, 9.412, 7.021], [8.988, 1.961, 8.092], [2.568, 10.648, 13.558], [9.178, 2.707, 12.304], [2.459, 2.173, 5.442], [8.832, 9.543, 7.122], [4.204, 5.066, 14.42], [4.535, 8.734, 11.056], [10.288, 6.716, 11.113], [2.285, 6.29, 11.826], [9.32, 8.074, 6.726], [2.61, 7.685, 8.811], [4.846, 8.746, 6.482], [6.202, 2.205, 7.742], [6.778, 5.261, 6.943], [7.37, 7.657, 14.21], [9.443, 6.507, 7.097], [10.31, 1.459, 10.294], [3.88, 2.479, 14.094], [1.699, 2.822, 7.933], [9.465, 6.393, 8.729], [7.808, 2.2, 5.691], [1.221, 7.385, 11.387], [5.67, 6.24, 10.852], [3.26, 8.761, 6.259], [10.229, 4.164, 10.258], [5.09, 1.649, 5.426], [9.194, 1.832, 6.468], [2.857, 1.527, 9.953], [10.011, 6.582, 15.104], [9.324, 9.931, 8.621], [8.061, 5.376, 10.802], [3.969, 6.852, 9.125], [2.619, 8.9, 7.737], [6.53, 4.688, 8.443], [8.717, 2.851, 14.902], [5.837, 5.038, 14.177], [3.077, 2.262, 8.569], [6.088, 8.315, 7.388], [6.265, 6.781, 6.898], [9.517, 5.622, 10.172], [1.245, 3.007, 12.095], [3.602, 1.123, 5.911], [2.855, 7.591, 14.893], [8.343, 5.433, 6.598], [1.749, 6.509, 8.099], [1.18, 8.657, 12.392], [4.6, 0.744, 12.188], [5.746, 3.326, 8.82], [9.058, 0.9, 9.349], [5.068, 7.537, 10.117], [5.972, 8.356, 9.021], [3.092, 10.142, 5.409], [4.138, 3.494, 8.669], [3.575, 3.08, 18.278], [-0.135, 8.347, 20.453], [-0.087, 10.098, 22.408], [3.403, 7.103, 17.917], [1.279, 10.096, 20.933], [1.048, 9.784, 18.853], [5.205, 8.397, 16.745], [6.528, 3.09, 20.952], [4.314, 8.813, 18.502], [5.117, 1.344, 20.463], [7.399, 2.812, 16.522], [10.242, 1.308, 16.91], [9.12, 4.84, 22.044], [-0.158, 8.164, 14.793], [7.972, 10.094, 22.474], [9.439, 10.208, 15.81], [7.322, 1.073, 13.382], [7.639, 4.839, 20.665], [2.287, 2.087, 16.183], [6.528, 6.59, 20.951], [2.715, 10.094, 22.468], [7.974, 6.594, 22.473], [1.279, 3.095, 20.931], [5.95, 10.15, 18.549], [-0.216, 8.105, 18.37], [1.132, 9.819, 16.087], [8.855, 3.909, 17.308], [6.531, 10.092, 20.947], [8.889, 6.769, 19.018], [10.21, 6.401, 16.741], [5.158, 3.09, 22.424], [5.112, 4.839, 20.465], [1.278, 6.596, 20.933], [2.394, 8.347, 20.649], [9.828, 0.678, 14.063], [7.643, 8.342, 20.66], [9.118, 8.342, 22.043], [2.712, 4.994, 18.169], [9.042, 9.166, 17.443], [5.114, 8.335, 20.465], [7.973, 3.089, 22.477], [9.12, 1.343, 22.042], [5.159, 6.588, 22.424], [1.67, 8.982, 14.307], [-0.137, 4.845, 20.452], [4.931, 1.662, 18.472], [4.873, 10.456, 14.704], [8.462, 6.508, 14.605], [-0.085, 3.096, 22.409], [3.958, 3.331, 15.938], [5.377, 1.793, 16.511], [3.861, 4.844, 22.046], [5.158, 10.092, 22.414], [1.546, 0.675, 17.412], [6.544, 2.816, 18.675], [2.396, 1.344, 20.647], [3.485, 10.537, 18.046], [3.861, 8.343, 22.046], [2.3, 4.696, 16.226], [1.134, 6.421, 18.862], [6.132, 10.158, 16.151], [2.392, 4.848, 20.65], [-0.086, 6.594, 22.41], [4.238, 6.723, 15.996], [-0.133, 1.35, 20.452], [3.863, 1.342, 22.044], [7.494, 8.952, 15.234], [0.98, 3.794, 18.379], [7.645, 1.342, 20.657], [9.83, 5.163, 18.468], [2.716, 3.095, 22.46], [2.716, 6.597, 22.465], [0.296, 3.345, 15.982], [2.762, 10.297, 11.176], [6.4, 4.694, 12.744], [6.027, 6.658, 14.67], [2.174, 4.656, 13.176], [4.578, 5.053, 17.075], [6.59, 10.204, 11.774], [7.215, 8.211, 12.75], [6.244, 3.97, 15.321], [0.355, 5.385, 14.403]]}, "notes_on_the_results": {"known_limit": "Where our DFT code holds a lanthanide's 4f shell in the core, it uses pslibrary's PAW files with an added f projector. That projector was set by agreement with VASP, so a repeat in VASP isn't wholly independent. "}, "run_times": ["melt and quench of 2 cells with the learned potential PET-MAD, 64 runs (154 atoms): 2,962 to 6,970 s each on 4 vCPUs (AMD EPYC).", "r²SCAN relaxation in our DFT code, 128 runs (154 atoms): 125 to 928 s each on 16 vCPUs (AMD EPYC, Intel Xeon).", "HSE06 single point in our DFT code, 4 runs (154 atoms): 391 to 704 s each on 16 vCPUs (AMD EPYC, Intel Xeon)."]}